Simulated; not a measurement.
{"material": "amorphous Ta₅₁Al₂₆Ge₂₃ oxide", "family": "optical oxide films and glasses", "design": {"base": "Ta", "second": "Al", "second_percent": 26, "third": "Ge", "third_percent": 23, "fourth": null, "fourth_percent": 0}, "nominal_atomic_percent": {"Al": 8.32, "Ge": 7.36, "O": 68.0, "Ta": 16.32}, "method": "One cell of this glass, which learned potentials quenched from the melt and DFT then relaxed. One cell's values scatter about the glass's. Springs kept the hot anions from pairing. So fast a quench leaves more disorder than a real glass has, and the composition may really crystallise or unmix. VASP then calculated the cells in r²SCAN+rVV10 at one k-point, without spin. A cell counts as relaxed if no force is over 0.15 eV/Å. A learned potential proposes how the ions follow a strain or a field, and directions in which it slides are pinned. That can leave one cell's modulus a fifth too high. The moduli are Voigt's averages, an upper bound. Neighbours are counted within 1.32 times the cation's usual distance to its three nearest anions, and their means are over the cations. The mean bond length averages each kind of bond's median. The formation energy is from the elements' crystals and molecules, whose runs had their own cutoff and k-meshes, with no correction. The electrons' responses are plain r²SCAN's. The spectrum is of independent electrons on a finer mesh, with the empty bands raised by HSE06's shift. Tauc's line is fitted where α is 30,000 to 200,000 per cm, and no gap is given where it ends well below the cells' lowest transitions. The index is at 633 nm, from ε∞ in a finite field, with that spectrum's dispersion.", "check_against_measurements": {"summary": "Against measurements on dense films and bulk glasses of oxides and oxynitrides, this method's mean error, and its root-mean-square error in a change, were: density 1% low and 5% (45 cases); Young's modulus 18% low and 21% (29 cases); index 1% high and 3% (34 cases); dielectric constant κ 3% low and 37% (76 cases); Tauc gap 13% low and 23% (31 cases, and 1 with no value). Over amorphous materials of all sorts, they were 1% high and 2% for 50 bond lengths, and 1% high and 13% for 53 coordination numbers. No formation energy or thermal conductivity was compared.", "properties": {"density": {"bar": "met", "least_change_taken_as_resolved": "12%"}, "Young's modulus": {"bar": "missed, with an error in a change of 21% (23% among films), against a bar of 11% and 64% for predicting no change", "least_change_taken_as_resolved": "26%"}, "refractive index": {"bar": "missed, with an error in a change of 4.1% among films, against a bar of 3.5% and 19% for predicting no change", "least_change_taken_as_resolved": "7%"}, "dielectric constant κ": {"bar": "missed, with an error in a change of 37% (45% among films), against a bar of 15% and 90% for predicting no change", "least_change_taken_as_resolved": "57%"}, "Tauc gap": {"bar": "missed, with an error in a change of 23%, against a bar of 9% and 39% for predicting no change", "least_change_taken_as_resolved": "26%"}, "mean bond length": {"bar": "missed, with an error in a change of 2.7% among films, against a bar of 2% and 22% for predicting no change", "least_change_taken_as_resolved": "4%"}, "mean coordination number": {"bar": "missed, with an error in a change of 13% (15% among films), against a bar of 10% and 69% for predicting no change", "least_change_taken_as_resolved": "17%"}}}, "atoms_in_the_cell": {"Al": 9, "Ge": 7, "O": 70, "Ta": 17}, "density_g_per_cm3": 5.919, "youngs_modulus_gpa": 88.656, "mean_coordination": 5.0, "mean_bond_length_angstrom": 1.872, "formation_energy_ev_per_atom": -2.787, "static_dielectric_constant": 11.228, "refractive_index": 1.9, "tauc_gap_ev": 5.065, "bulk_modulus_gpa": 66.629, "shear_modulus_gpa": 34.679, "electronic_dielectric_constant": 3.495, "hse06_gap_between_levels_at_gamma_ev": 4.825, "failures": [], "structure_from_the_learned_potential": {"cubic_cell_side_angstrom": 11.178, "positions_angstrom": {"Al": [[1.605, 1.817, 9.199], [1.071, 0.219, 6.56], [2.196, 5.712, 6.49], [3.195, 10.484, 9.572], [9.802, 9.321, 5.52], [3.624, 6.037, 3.606], [3.467, 3.307, 5.227], [7.282, 2.223, 9.478], [3.039, 9.759, 2.578]], "Ge": [[5.852, 5.853, 4.992], [4.277, 1.829, 7.962], [6.785, 9.947, 6.092], [3.493, 1.124, 0.885], [2.745, 4.544, 9.676], [5.057, 7.819, 7.48], [9.465, 8.006, 9.493]], "O": [[3.337, 7.872, 7.372], [8.264, 1.24, 2.303], [9.847, 10.831, 0.656], [1.292, 3.474, 10.169], [0.228, 8.775, 4.955], [8.4, 9.659, 6.737], [5.786, 1.668, 8.718], [7.765, 7.26, 2.682], [1.641, 0.654, 4.973], [6.249, 8.262, 0.553], [1.768, 9.827, 6.899], [2.914, 9.302, 4.253], [6.444, 9.194, 4.575], [9.126, 7.642, 5.254], [8.731, 6.703, 8.53], [0.891, 2.358, 1.549], [0.233, 2.855, 4.309], [2.319, 6.813, 2.77], [5.557, 9.469, 7.219], [10.252, 4.944, 5.426], [9.558, 3.694, 1.557], [2.72, 5.528, 8.171], [6.576, 3.491, 2.265], [7.925, 3.734, 8.701], [4.731, 9.392, 2.188], [4.757, 10.006, 10.181], [3.123, 2.915, 8.842], [3.749, 7.285, 0.428], [2.912, 2.744, 3.7], [5.232, 6.949, 3.729], [9.536, 2.268, 6.089], [1.132, 5.131, 1.303], [2.753, 0.362, 2.306], [0.901, 1.883, 7.315], [4.471, 4.753, 4.861], [10.522, 10.845, 6.544], [11.046, 0.412, 2.955], [4.294, 4.894, 10.47], [7.414, 5.179, 4.707], [5.551, 7.253, 9.046], [4.288, 2.28, 6.314], [3.07, 0.496, 8.219], [10.063, 4.777, 10.477], [8.504, 1.031, 8.418], [11.164, 7.372, 0.764], [10.745, 4.28, 7.796], [9.028, 10.603, 4.489], [6.998, 0.517, 6.028], [5.953, 6.674, 6.508], [9.887, 8.997, 2.543], [7.441, 10.958, 10.518], [3.699, 2.822, 0.814], [1.94, 4.066, 5.961], [1.986, 9.023, 1.407], [10.004, 6.051, 2.81], [2.263, 9.006, 9.547], [2.82, 6.633, 5.155], [11.124, 7.556, 9.22], [1.93, 6.21, 10.291], [2.59, 0.655, 10.627], [6.57, 2.903, 11.031], [6.387, 5.532, 0.458], [7.344, 9.978, 2.041], [9.523, 9.701, 9.217], [5.176, 0.621, 0.988], [0.084, 0.92, 9.64], [4.23, 5.032, 2.238], [8.731, 7.694, 11.051], [8.777, 1.978, 10.71], [1.052, 7.005, 6.927]], "Ta": [[5.174, 4.034, 1.038], [1.41, 1.635, 3.401], [5.346, 6.848, 10.853], [6.073, 10.278, 0.309], [9.508, 7.486, 1.61], [9.325, 4.901, 8.828], [8.825, 0.631, 6.628], [9.415, 10.885, 2.631], [8.001, 2.72, 1.251], [0.16, 3.811, 0.662], [6.34, 8.566, 2.831], [1.881, 7.191, 1.052], [0.018, 3.294, 6.122], [9.116, 6.019, 4.461], [9.584, 0.228, 10.124], [1.92, 8.502, 5.595], [1.742, 7.413, 8.762]]}}, "structure_relaxed_by_dft": {"cubic_cell_side_angstrom": 11.155, "positions_angstrom": {"Al": [[1.589, 1.821, 9.173], [1.067, 0.225, 6.572], [2.197, 5.693, 6.46], [3.155, 10.435, 9.559], [9.786, 9.308, 5.53], [3.601, 6.028, 3.59], [3.473, 3.287, 5.21], [7.287, 2.234, 9.454], [3.064, 9.767, 2.587]], "Ge": [[5.842, 5.829, 4.971], [4.279, 1.805, 7.958], [6.763, 9.927, 6.085], [3.473, 1.136, 0.869], [2.749, 4.528, 9.657], [5.046, 7.806, 7.482], [9.41, 7.964, 9.451]], "O": [[3.324, 7.868, 7.394], [8.243, 1.238, 2.311], [9.825, 10.806, 0.663], [1.275, 3.48, 10.137], [0.234, 8.781, 4.936], [8.372, 9.633, 6.744], [5.794, 1.645, 8.714], [7.791, 7.213, 2.737], [1.623, 0.665, 4.985], [6.25, 8.226, 0.607], [1.744, 9.798, 6.917], [2.935, 9.304, 4.253], [6.449, 9.147, 4.575], [9.126, 7.635, 5.249], [8.639, 6.688, 8.477], [0.906, 2.36, 1.543], [0.228, 2.882, 4.26], [2.281, 6.808, 2.776], [5.522, 9.465, 7.207], [10.225, 4.935, 5.384], [9.535, 3.707, 1.572], [2.696, 5.505, 8.145], [6.525, 3.446, 2.284], [7.94, 3.727, 8.664], [4.747, 9.409, 2.179], [4.715, 9.947, 10.176], [3.131, 2.894, 8.844], [3.767, 7.273, 0.469], [2.927, 2.723, 3.683], [5.225, 6.927, 3.694], [9.529, 2.273, 6.072], [1.119, 5.149, 1.276], [2.754, 0.373, 2.304], [0.905, 1.894, 7.315], [4.46, 4.74, 4.845], [10.498, 10.817, 6.559], [11.027, 0.401, 2.963], [4.316, 4.905, 10.432], [7.408, 5.156, 4.704], [5.584, 7.257, 9.04], [4.298, 2.283, 6.316], [3.072, 0.471, 8.2], [10.033, 4.777, 10.455], [8.486, 1.028, 8.41], [11.152, 7.439, 0.716], [10.764, 4.315, 7.757], [9.006, 10.601, 4.51], [6.968, 0.521, 6.024], [5.922, 6.672, 6.481], [9.874, 8.969, 2.554], [7.434, 10.887, 10.514], [3.656, 2.836, 0.754], [1.949, 4.051, 5.925], [2.014, 9.038, 1.408], [10.053, 6.058, 2.782], [2.187, 8.973, 9.569], [2.845, 6.638, 5.151], [11.044, 7.42, 9.165], [1.954, 6.208, 10.272], [2.567, 0.644, 10.599], [6.55, 2.919, 11.003], [6.387, 5.522, 0.512], [7.361, 9.946, 2.055], [9.529, 9.662, 9.19], [5.165, 0.643, 0.972], [0.076, 0.925, 9.619], [4.187, 5.016, 2.231], [8.675, 7.657, 11.012], [8.748, 1.964, 10.705], [1.056, 6.988, 6.883]], "Ta": [[5.159, 4.017, 1.043], [1.399, 1.635, 3.395], [5.348, 6.819, 10.84], [6.039, 10.242, 0.323], [9.505, 7.469, 1.585], [9.324, 4.915, 8.787], [8.807, 0.631, 6.6], [9.385, 10.849, 2.629], [7.982, 2.721, 1.257], [0.152, 3.81, 0.653], [6.341, 8.522, 2.823], [1.887, 7.207, 1.044], [0.02, 3.307, 6.091], [9.094, 6.034, 4.409], [9.561, 0.213, 10.096], [1.922, 8.495, 5.584], [1.712, 7.383, 8.733]]}}, "run_times": ["melt and quench on the learned potential PET-MAD-S 1.6 (with VASP's single points, to correct its pressure), 6 runs (97 to 103 atoms): 4,322 to 6,816 s each on 4 vCPUs (Intel Xeon).", "r²SCAN+rVV10 relaxation in VASP, 6 runs (97 to 103 atoms): 423 to 4,990 s each on 16 vCPUs (AMD EPYC, Intel Xeon).", "r²SCAN response to a field in VASP, 4 runs (97 to 103 atoms): 1,376 to 2,833 s each on 16 vCPUs (AMD EPYC, Intel Xeon).", "r²SCAN+rVV10 force constants in VASP, 4 runs (97 to 103 atoms): 832 to 1,001 s each on 16 vCPUs (AMD EPYC, Intel Xeon).", "r²SCAN+rVV10 elastic constants in VASP, 6 runs (97 to 103 atoms): 1,670 to 2,721 s each on 16 vCPUs (AMD EPYC, Intel Xeon).", "HSE06 levels in VASP, 4 runs (97 to 103 atoms): 257 to 318 s each on 16 vCPUs (AMD EPYC).", "r²SCAN optical spectrum in VASP, 4 runs (97 to 103 atoms): 565 to 898 s each on 16 vCPUs (AMD EPYC, Intel Xeon)."]}